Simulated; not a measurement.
{"formula": "Zn(IO3)2·2H2O", "space_group": "P-1", "property": "spin–orbit splittings at the band edges", "method": {"name": "r²SCAN with spin–orbit coupling", "program": "dft", "known_error": "In our tests on 11 semiconductors with no atom heavier than tellurium, r²SCAN's split-off energies were typically 5% under the measured ones (in Carrier and Wei, arXiv:cond-mat/0403409), while its gaps are usually too narrow, and its spin splittings have had only one test against measurement (Sakano et al., arXiv:1205.3005)."}, "notes": ["The bands, and so the gap, were made self-consistent with spin–orbit coupling, with no atom moved.", "The crystal has an inversion, which with time reversal keeps every level twofold, so no band's spins are split.", "Coordinates of k are in the reciprocal axes of the conventional cell.", "The remaining notes are on the crystal's structure and ground state.", "The gap in r²SCAN+rVV10 is typically 20 to 30% too narrow, by our tests."], "structure": {"cell": {"a": 4.785, "b": 6.584, "c": 10.859, "alpha": 99.3, "beta": 90.8, "gamma": 93.54}, "sites": [["Zn", "1a", 0, 0, 0], ["Zn", "1b", 0, 0, 0.5], ["H", "2i", 0.2342, 0.3749, 0.0192], ["H", "2i", 0.3057, 0.3483, 0.5516], ["H", "2i", 0.4628, 0.2287, 0.0455], ["H", "2i", 0.4575, 0.2042, 0.4439], ["I", "2i", 0.0987, 0.7038, 0.7284], ["I", "2i", 0.3694, 0.7767, 0.2278], ["O", "2i", 0.1476, 0.5664, 0.142], ["O", "2i", 0.2011, 0.7889, 0.3771], ["O", "2i", 0.2048, 0.9875, 0.1689], ["O", "2i", 0.2357, 0.8002, 0.8858], ["O", "2i", 0.2571, 0.9039, 0.6453], ["O", "2i", 0.2737, 0.2396, 0.4774], ["O", "2i", 0.309, 0.2415, 0.9856], ["O", "2i", 0.3571, 0.5184, 0.6825]], "relaxed_in": "r²SCAN+rVV10", "starting_structure": "a calculated one from the Materials Project"}, "values": {"r²SCAN_gap_without_the_coupling_eV": 3.75, "r²SCAN_gap_with_the_coupling_eV": 3.71, "valence_top_at": "near k = (−0.28, 0.45, 0.09)", "conduction_bottom_at": "Γ", "valence_spin_splitting_meV": 0, "valence_spin_splitting_coefficient_α_eV_Å": 0, "conduction_spin_splitting_meV": 0, "conduction_spin_splitting_coefficient_α_eV_Å": 0}, "ground_state": {"method": "r²SCAN+rVV10", "program": "dft", "energy_above_hull_meV_per_atom": 0, "magnetic_order": "none"}, "notes_on_the_results": {"notes": ["Without the coupling, neither edge is a threefold level that lies clear of the other bands, so no split-off energy is given."]}, "run_times": {"this_property": ["r²SCAN single point, 2 runs (30 atoms): 7 s (32 k-points) and 20 s (120 k-points) on 16 vCPUs (AMD EPYC).", "r²SCAN single point with band energies, 2 runs (30 atoms, 32 k-points): 12 s (bands at 22 k-points) and 22 s (bands at 134 k-points) on 16 vCPUs (AMD EPYC).", "r²SCAN+SOC single point with band energies (30 atoms, 32 k-points, with a search for the band edges over many further k-points): 24 s on 16 vCPUs (AMD EPYC).", "Together these used 23 vCPU-minutes."]}}